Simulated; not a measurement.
{"formula": "BiMnO(PO4)", "space_group": "P2_1/c", "property": "shifts of the vibrations at Γ with pressure", "method": {"name": "harmonic modes at Γ, from force constants by displacements in r²SCAN+U, in cells with 2% less and more volume, with the shape and atoms relaxed, in the same magnetic order", "program": "The DFT code, with our own scripts for the modes and their slopes", "known_error": "We haven't tested a magnet's slopes against measurement, but in 14 insulators without moments, half of 62 measured slopes, all under 10 cm⁻¹ per GPa, were met within 0.4."}, "notes": ["A Grüneisen parameter is −d ln ν/d ln V, and a slope is that times the frequency over the bulk modulus, both at zero pressure and 0 K.", "Under 50 cm⁻¹ neither a Grüneisen parameter nor a slope counts as a value, since a small error in the forces can change them much.", "In our tests, two codes' Grüneisen parameters differed by up to 0.15 for lines above 170 cm⁻¹, and mostly by up to 0.4 for those from 90 to 150, and none under 90 was compared. For a line near 90 cm⁻¹ that pressure softens fast, they were −5.9 and −4.4.", "Polar modes are taken at their transverse frequencies.", "The cell's angles change too, so the axes' changes needn't add up to the volume's.", "The vibrations are calculated without spin–orbit coupling, which can shift them with such heavy atoms.", "The remaining notes are on the crystal's structure and ground state.", "In our tests on oxides of divalent Mn or Ni, the gap in r²SCAN with a U was mostly too narrow, by up to 1.8 eV.", "With spin–orbit coupling a gap in r²SCAN+U is usually too narrow, so it needn't be nearer the real one than the gap without.", "r²SCAN+U can choose the wrong magnetic order, or give one to a crystal that really has none."], "caution": "The crystal's structure or ground state is in some doubt; see the notes after the results.", "structure": {"cell": {"a": 5.37, "b": 11.371, "c": 7.634, "beta": 112.29}, "sites": [["Bi", "4e", 0.0643, 0.0969, 0.1861], ["Mn", "4e", 0.4432, 0.0896, 0.8119], ["P", "4e", 0.1867, 0.6501, 0.9795], ["O", "4e", 0.1198, 0.172, 0.5991], ["O", "4e", 0.2347, 0.0232, 0.9852], ["O", "4e", 0.27, 0.5783, 0.838], ["O", "4e", 0.2709, 0.5823, 0.1677], ["O", "4e", 0.3179, 0.727, 0.5078]], "relaxed_in": "r²SCAN+U (U = 1.7 eV on Mn)", "starting_structure": "a measured one from the Crystallography Open Database"}, "values": {"highest_mode_slope_cm-1_per_GPa": 7.3, "highest_mode_gruneisen_parameter": 0.52, "least_gruneisen_parameter_of_modes_from_50_cm-1": -4.1, "modes": [{"frequency_cm-1": 44, "symmetry": "Au", "allowed_in": "infrared", "gruneisen_parameter": null, "slope_cm-1_per_GPa": null, "kinetic_energy_and_motion": "Bi 67%, Mn 16%"}, {"frequency_cm-1": 58, "symmetry": "Au", "allowed_in": "infrared", "gruneisen_parameter": 0.7, "slope_cm-1_per_GPa": 0.6, "kinetic_energy_and_motion": "Bi 67%, O 20%"}, {"frequency_cm-1": 71, "symmetry": "Bg", "allowed_in": "Raman", "gruneisen_parameter": 0.5, "slope_cm-1_per_GPa": 0.5, "kinetic_energy_and_motion": "Bi 75%, Mn 16%"}, {"frequency_cm-1": 71, "symmetry": "Ag", "allowed_in": "Raman", "gruneisen_parameter": 2.8, "slope_cm-1_per_GPa": 2.6, "kinetic_energy_and_motion": "Bi 90%"}, {"frequency_cm-1": 80, "symmetry": "Bg", "allowed_in": "Raman", "gruneisen_parameter": -4.1, "slope_cm-1_per_GPa": -4.2, "kinetic_energy_and_motion": "O 70%, Bi 22%; turns PO₄ groups"}, {"frequency_cm-1": 85, "symmetry": "Bg", "allowed_in": "Raman", "gruneisen_parameter": 0.0, "slope_cm-1_per_GPa": 0.0, "kinetic_energy_and_motion": "Bi 69%, O 30%"}, {"frequency_cm-1": 87, "symmetry": "Ag", "allowed_in": "Raman", "gruneisen_parameter": 0.5, "slope_cm-1_per_GPa": 0.6, "kinetic_energy_and_motion": "Bi 97%"}, {"frequency_cm-1": 95, "symmetry": "Bu", "allowed_in": "infrared", "gruneisen_parameter": 0.9, "slope_cm-1_per_GPa": 1.1, "kinetic_energy_and_motion": "Bi 85%"}, {"frequency_cm-1": 98, "symmetry": "Au", "allowed_in": "infrared", "gruneisen_parameter": -1.1, "slope_cm-1_per_GPa": -1.3, "kinetic_energy_and_motion": "O 53%, Bi 25%"}, {"frequency_cm-1": 113, "symmetry": "Ag", "allowed_in": "Raman", "gruneisen_parameter": 1.0, "slope_cm-1_per_GPa": 1.4, "kinetic_energy_and_motion": "O 54%, Mn 23%"}, {"frequency_cm-1": 116, "symmetry": "Bu", "allowed_in": "infrared", "gruneisen_parameter": 1.5, "slope_cm-1_per_GPa": 2.3, "kinetic_energy_and_motion": "Bi 41%, Mn 35%, O 17%"}, {"frequency_cm-1": 116, "symmetry": "Ag", "allowed_in": "Raman", "gruneisen_parameter": 0.9, "slope_cm-1_per_GPa": 1.4, "kinetic_energy_and_motion": "O 40%, Bi 32%, Mn 19%"}, {"frequency_cm-1": 117, "symmetry": "Au", "allowed_in": "infrared", "gruneisen_parameter": 2.2, "slope_cm-1_per_GPa": 3.2, "kinetic_energy_and_motion": "O 34%, Mn 28%, Bi 27%"}, {"frequency_cm-1": 120, "symmetry": "Au", "allowed_in": "infrared", "gruneisen_parameter": 0.6, "slope_cm-1_per_GPa": 0.9, "kinetic_energy_and_motion": "O 71%, Bi 18%"}, {"frequency_cm-1": 121, "symmetry": "Bg", "allowed_in": "Raman", "gruneisen_parameter": 0.1, "slope_cm-1_per_GPa": 0.1, "kinetic_energy_and_motion": "O 67%, P 19%; shifts PO₄ groups"}, {"frequency_cm-1": 129, "symmetry": "Bu", "allowed_in": "infrared", "gruneisen_parameter": 0.6, "slope_cm-1_per_GPa": 1.0, "kinetic_energy_and_motion": "O 42%, Bi 28%, Mn 16%"}, {"frequency_cm-1": 133, "symmetry": "Ag", "allowed_in": "Raman", "gruneisen_parameter": 0.9, "slope_cm-1_per_GPa": 1.5, "kinetic_energy_and_motion": "O 44%, Mn 36%, P 17%"}, {"frequency_cm-1": 136, "symmetry": "Bg", "allowed_in": "Raman", "gruneisen_parameter": 0.7, "slope_cm-1_per_GPa": 1.1, "kinetic_energy_and_motion": "Bi 55%, Mn 23%, O 18%"}, {"frequency_cm-1": 137, "symmetry": "Ag", "allowed_in": "Raman", "gruneisen_parameter": 0.5, "slope_cm-1_per_GPa": 0.8, "kinetic_energy_and_motion": "O 60%, Bi 18%, P 16%; shifts PO₄ groups"}, {"frequency_cm-1": 149, "symmetry": "Bu", "allowed_in": "infrared", "gruneisen_parameter": 1.0, "slope_cm-1_per_GPa": 1.9, "kinetic_energy_and_motion": "O 66%"}, {"frequency_cm-1": 160, "symmetry": "Au", "allowed_in": "infrared", "gruneisen_parameter": -0.4, "slope_cm-1_per_GPa": -0.8, "kinetic_energy_and_motion": "O 54%, Bi 22%, Mn 20%"}, {"frequency_cm-1": 165, "symmetry": "Ag", "allowed_in": "Raman", "gruneisen_parameter": 0.7, "slope_cm-1_per_GPa": 1.4, "kinetic_energy_and_motion": "O 63%, Mn 28%"}, {"frequency_cm-1": 167, "symmetry": "Bg", "allowed_in": "Raman", "gruneisen_parameter": 0.9, "slope_cm-1_per_GPa": 1.9, "kinetic_energy_and_motion": "Mn 62%, Bi 21%, O 15%"}, {"frequency_cm-1": 169, "symmetry": "Bu", "allowed_in": "infrared", "gruneisen_parameter": 2.0, "slope_cm-1_per_GPa": 4.4, "kinetic_energy_and_motion": "Mn 47%, O 46%"}, {"frequency_cm-1": 170, "symmetry": "Au", "allowed_in": "infrared", "gruneisen_parameter": 1.53, "slope_cm-1_per_GPa": 3.3, "kinetic_energy_and_motion": "O 60%, Mn 31%"}, {"frequency_cm-1": 181, "symmetry": "Ag", "allowed_in": "Raman", "gruneisen_parameter": 0.69, "slope_cm-1_per_GPa": 1.6, "kinetic_energy_and_motion": "O 48%, Mn 32%, Bi 17%"}, {"frequency_cm-1": 186, "symmetry": "Bu", "allowed_in": "infrared", "gruneisen_parameter": -0.13, "slope_cm-1_per_GPa": -0.3, "kinetic_energy_and_motion": "O 70%, Mn 22%; turns PO₄ groups"}, {"frequency_cm-1": 189, "symmetry": "Bg", "allowed_in": "Raman", "gruneisen_parameter": 1.48, "slope_cm-1_per_GPa": 3.6, "kinetic_energy_and_motion": "Mn 40%, O 26%, Bi 24%"}, {"frequency_cm-1": 190, "symmetry": "Ag", "allowed_in": "Raman", "gruneisen_parameter": 0.93, "slope_cm-1_per_GPa": 2.2, "kinetic_energy_and_motion": "O 46%, Mn 43%"}, {"frequency_cm-1": 190, "symmetry": "Bg", "allowed_in": "Raman", "gruneisen_parameter": 3.16, "slope_cm-1_per_GPa": 7.7, "kinetic_energy_and_motion": "Mn 54%, O 38%; stretches Mn–O"}, {"frequency_cm-1": 196, "symmetry": "Au", "allowed_in": "infrared", "gruneisen_parameter": 1.11, "slope_cm-1_per_GPa": 2.8, "kinetic_energy_and_motion": "O 61%, Mn 30%"}, {"frequency_cm-1": 198, "symmetry": "Bu", "allowed_in": "infrared", "gruneisen_parameter": 1.74, "slope_cm-1_per_GPa": 4.4, "kinetic_energy_and_motion": "O 43%, Mn 42%"}, {"frequency_cm-1": 203, "symmetry": "Bg", "allowed_in": "Raman", "gruneisen_parameter": 0.34, "slope_cm-1_per_GPa": 0.9, "kinetic_energy_and_motion": "O 74%"}, {"frequency_cm-1": 208, "symmetry": "Au", "allowed_in": "infrared", "gruneisen_parameter": 1.27, "slope_cm-1_per_GPa": 3.4, "kinetic_energy_and_motion": "O 58%, Mn 38%"}, {"frequency_cm-1": 209, "symmetry": "Bu", "allowed_in": "infrared", "gruneisen_parameter": 0.51, "slope_cm-1_per_GPa": 1.4, "kinetic_energy_and_motion": "O 71%, Mn 25%; turns PO₄ groups"}, {"frequency_cm-1": 217, "symmetry": "Bg", "allowed_in": "Raman", "gruneisen_parameter": 0.12, "slope_cm-1_per_GPa": 0.3, "kinetic_energy_and_motion": "O 71%, Mn 15%"}, {"frequency_cm-1": 217, "symmetry": "Ag", "allowed_in": "Raman", "gruneisen_parameter": 1.85, "slope_cm-1_per_GPa": 5.1, "kinetic_energy_and_motion": "Mn 50%, O 30%"}, {"frequency_cm-1": 222, "symmetry": "Au", "allowed_in": "infrared", "gruneisen_parameter": 2.31, "slope_cm-1_per_GPa": 6.5, "kinetic_energy_and_motion": "Mn 63%, O 27%"}, {"frequency_cm-1": 243, "symmetry": "Bu", "allowed_in": "infrared", "gruneisen_parameter": 1.26, "slope_cm-1_per_GPa": 3.9, "kinetic_energy_and_motion": "O 85%; turns PO₄ groups"}, {"frequency_cm-1": 246, "symmetry": "Bg", "allowed_in": "Raman", "gruneisen_parameter": 1.34, "slope_cm-1_per_GPa": 4.2, "kinetic_energy_and_motion": "O 52%, Mn 32%"}, {"frequency_cm-1": 254, "symmetry": "Ag", "allowed_in": "Raman", "gruneisen_parameter": 0.92, "slope_cm-1_per_GPa": 3.0, "kinetic_energy_and_motion": "O 89%; turns PO₄ groups"}, {"frequency_cm-1": 265, "symmetry": "Bu", "allowed_in": "infrared", "gruneisen_parameter": 1.31, "slope_cm-1_per_GPa": 4.4, "kinetic_energy_and_motion": "Mn 46%, O 45%; stretches Mn–O"}, {"frequency_cm-1": 268, "symmetry": "Au", "allowed_in": "infrared", "gruneisen_parameter": 0.81, "slope_cm-1_per_GPa": 2.8, "kinetic_energy_and_motion": "O 60%, Mn 24%"}, {"frequency_cm-1": 274, "symmetry": "Ag", "allowed_in": "Raman", "gruneisen_parameter": 1.04, "slope_cm-1_per_GPa": 3.6, "kinetic_energy_and_motion": "Mn 46%, O 45%; stretches Mn–O"}, {"frequency_cm-1": 275, "symmetry": "Bg", "allowed_in": "Raman", "gruneisen_parameter": 0.88, "slope_cm-1_per_GPa": 3.1, "kinetic_energy_and_motion": "O 45%, Mn 33%, P 18%"}, {"frequency_cm-1": 305, "symmetry": "Bg", "allowed_in": "Raman", "gruneisen_parameter": 0.37, "slope_cm-1_per_GPa": 1.4, "kinetic_energy_and_motion": "O 94%; stretches Mn–O"}, {"frequency_cm-1": 309, "symmetry": "Ag", "allowed_in": "Raman", "gruneisen_parameter": 0.52, "slope_cm-1_per_GPa": 2.0, "kinetic_energy_and_motion": "O 93%; stretches Mn–O"}, {"frequency_cm-1": 323, "symmetry": "Au", "allowed_in": "infrared", "gruneisen_parameter": 0.43, "slope_cm-1_per_GPa": 1.8, "kinetic_energy_and_motion": "O 93%; stretches Mn–O"}, {"frequency_cm-1": 336, "symmetry": "Bu", "allowed_in": "infrared", "gruneisen_parameter": 0.4, "slope_cm-1_per_GPa": 1.7, "kinetic_energy_and_motion": "O 90%; stretches Mn–O"}, {"frequency_cm-1": 380, "symmetry": "Bu", "allowed_in": "infrared", "gruneisen_parameter": 0.56, "slope_cm-1_per_GPa": 2.7, "kinetic_energy_and_motion": "O 94%; bends PO₄ groups"}, {"frequency_cm-1": 391, "symmetry": "Ag", "allowed_in": "Raman", "gruneisen_parameter": 0.47, "slope_cm-1_per_GPa": 2.4, "kinetic_energy_and_motion": "O 97%; bends PO₄ groups"}, {"frequency_cm-1": 392, "symmetry": "Au", "allowed_in": "infrared", "gruneisen_parameter": 0.8, "slope_cm-1_per_GPa": 4.0, "kinetic_energy_and_motion": "O 95%; bends PO₄ groups"}, {"frequency_cm-1": 405, "symmetry": "Bg", "allowed_in": "Raman", "gruneisen_parameter": 0.5, "slope_cm-1_per_GPa": 2.6, "kinetic_energy_and_motion": "O 97%; bends PO₄ groups"}, {"frequency_cm-1": 417, "symmetry": "Bu", "allowed_in": "infrared", "gruneisen_parameter": 1.09, "slope_cm-1_per_GPa": 5.8, "kinetic_energy_and_motion": "O 97%; stretches Bi–O and Mn–O"}, {"frequency_cm-1": 420, "symmetry": "Ag", "allowed_in": "Raman", "gruneisen_parameter": 0.39, "slope_cm-1_per_GPa": 2.1, "kinetic_energy_and_motion": "O 99%; bends PO₄ groups"}, {"frequency_cm-1": 422, "symmetry": "Au", "allowed_in": "infrared", "gruneisen_parameter": 1.14, "slope_cm-1_per_GPa": 6.1, "kinetic_energy_and_motion": "O 96%; stretches Bi–O and Mn–O"}, {"frequency_cm-1": 431, "symmetry": "Bg", "allowed_in": "Raman", "gruneisen_parameter": 0.19, "slope_cm-1_per_GPa": 1.1, "kinetic_energy_and_motion": "O 95%; bends PO₄ groups"}, {"frequency_cm-1": 436, "symmetry": "Au", "allowed_in": "infrared", "gruneisen_parameter": 0.48, "slope_cm-1_per_GPa": 2.7, "kinetic_energy_and_motion": "O 98%; bends PO₄ groups"}, {"frequency_cm-1": 440, "symmetry": "Bu", "allowed_in": "infrared", "gruneisen_parameter": 0.8, "slope_cm-1_per_GPa": 4.5, "kinetic_energy_and_motion": "O 97%; bends PO₄ groups"}, {"frequency_cm-1": 454, "symmetry": "Bg", "allowed_in": "Raman", "gruneisen_parameter": 0.72, "slope_cm-1_per_GPa": 4.2, "kinetic_energy_and_motion": "O 99%; stretches Bi–O"}, {"frequency_cm-1": 458, "symmetry": "Ag", "allowed_in": "Raman", "gruneisen_parameter": 0.66, "slope_cm-1_per_GPa": 3.8, "kinetic_energy_and_motion": "O 98%; stretches Bi–O"}, {"frequency_cm-1": 513, "symmetry": "Au", "allowed_in": "infrared", "gruneisen_parameter": 0.2, "slope_cm-1_per_GPa": 1.3, "kinetic_energy_and_motion": "O 84%; stretches Bi–O"}, {"frequency_cm-1": 514, "symmetry": "Bu", "allowed_in": "infrared", "gruneisen_parameter": 0.26, "slope_cm-1_per_GPa": 1.7, "kinetic_energy_and_motion": "O 82%; stretches Bi–O"}, {"frequency_cm-1": 531, "symmetry": "Ag", "allowed_in": "Raman", "gruneisen_parameter": 0.19, "slope_cm-1_per_GPa": 1.3, "kinetic_energy_and_motion": "O 74%, P 26%; bends PO₄ groups"}, {"frequency_cm-1": 534, "symmetry": "Bu", "allowed_in": "infrared", "gruneisen_parameter": 0.21, "slope_cm-1_per_GPa": 1.4, "kinetic_energy_and_motion": "O 71%, P 28%; bends PO₄ groups"}, {"frequency_cm-1": 540, "symmetry": "Bg", "allowed_in": "Raman", "gruneisen_parameter": 0.2, "slope_cm-1_per_GPa": 1.4, "kinetic_energy_and_motion": "O 78%, P 21%; bends PO₄ groups"}, {"frequency_cm-1": 545, "symmetry": "Au", "allowed_in": "infrared", "gruneisen_parameter": 0.26, "slope_cm-1_per_GPa": 1.8, "kinetic_energy_and_motion": "O 75%, P 25%; bends PO₄ groups"}, {"frequency_cm-1": 556, "symmetry": "Bg", "allowed_in": "Raman", "gruneisen_parameter": 0.72, "slope_cm-1_per_GPa": 5.1, "kinetic_energy_and_motion": "O 88%; stretches Bi–O and Mn–O"}, {"frequency_cm-1": 558, "symmetry": "Ag", "allowed_in": "Raman", "gruneisen_parameter": 0.65, "slope_cm-1_per_GPa": 4.6, "kinetic_energy_and_motion": "O 84%, P 15%; bends PO₄ groups"}, {"frequency_cm-1": 562, "symmetry": "Bu", "allowed_in": "infrared", "gruneisen_parameter": 0.25, "slope_cm-1_per_GPa": 1.8, "kinetic_energy_and_motion": "O 74%, P 24%; bends PO₄ groups"}, {"frequency_cm-1": 562, "symmetry": "Au", "allowed_in": "infrared", "gruneisen_parameter": 0.41, "slope_cm-1_per_GPa": 2.9, "kinetic_energy_and_motion": "O 81%, P 16%; bends PO₄ groups"}, {"frequency_cm-1": 567, "symmetry": "Ag", "allowed_in": "Raman", "gruneisen_parameter": 0.67, "slope_cm-1_per_GPa": 4.9, "kinetic_energy_and_motion": "O 82%, P 16%; bends PO₄ groups"}, {"frequency_cm-1": 577, "symmetry": "Au", "allowed_in": "infrared", "gruneisen_parameter": 0.15, "slope_cm-1_per_GPa": 1.1, "kinetic_energy_and_motion": "O 70%, P 28%; bends PO₄ groups"}, {"frequency_cm-1": 584, "symmetry": "Bg", "allowed_in": "Raman", "gruneisen_parameter": 0.78, "slope_cm-1_per_GPa": 5.8, "kinetic_energy_and_motion": "O 82%, P 17%; bends PO₄ groups"}, {"frequency_cm-1": 590, "symmetry": "Ag", "allowed_in": "Raman", "gruneisen_parameter": 0.28, "slope_cm-1_per_GPa": 2.1, "kinetic_energy_and_motion": "O 77%, P 22%; bends PO₄ groups"}, {"frequency_cm-1": 592, "symmetry": "Bu", "allowed_in": "infrared", "gruneisen_parameter": 0.18, "slope_cm-1_per_GPa": 1.4, "kinetic_energy_and_motion": "O 82%; bends PO₄ groups"}, {"frequency_cm-1": 594, "symmetry": "Bg", "allowed_in": "Raman", "gruneisen_parameter": 0.17, "slope_cm-1_per_GPa": 1.3, "kinetic_energy_and_motion": "O 80%, P 19%; bends PO₄ groups"}, {"frequency_cm-1": 945, "symmetry": "Au", "allowed_in": "infrared", "gruneisen_parameter": 0.44, "slope_cm-1_per_GPa": 5.3, "kinetic_energy_and_motion": "O 97%; stretches P–O symmetrically"}, {"frequency_cm-1": 948, "symmetry": "Ag", "allowed_in": "Raman", "gruneisen_parameter": 0.43, "slope_cm-1_per_GPa": 5.2, "kinetic_energy_and_motion": "O 92%; stretches P–O"}, {"frequency_cm-1": 949, "symmetry": "Bg", "allowed_in": "Raman", "gruneisen_parameter": 0.44, "slope_cm-1_per_GPa": 5.3, "kinetic_energy_and_motion": "O 97%; stretches P–O symmetrically"}, {"frequency_cm-1": 953, "symmetry": "Bu", "allowed_in": "infrared", "gruneisen_parameter": 0.43, "slope_cm-1_per_GPa": 5.2, "kinetic_energy_and_motion": "O 99%; stretches P–O symmetrically"}, {"frequency_cm-1": 981, "symmetry": "Ag", "allowed_in": "Raman", "gruneisen_parameter": 0.6, "slope_cm-1_per_GPa": 7.5, "kinetic_energy_and_motion": "O 66%, P 34%; stretches P–O antisymmetrically"}, {"frequency_cm-1": 988, "symmetry": "Au", "allowed_in": "infrared", "gruneisen_parameter": 0.38, "slope_cm-1_per_GPa": 4.8, "kinetic_energy_and_motion": "O 61%, P 39%; stretches P–O antisymmetrically"}, {"frequency_cm-1": 990, "symmetry": "Bg", "allowed_in": "Raman", "gruneisen_parameter": 0.61, "slope_cm-1_per_GPa": 7.7, "kinetic_energy_and_motion": "O 60%, P 40%; stretches P–O antisymmetrically"}, {"frequency_cm-1": 995, "symmetry": "Bu", "allowed_in": "infrared", "gruneisen_parameter": 0.41, "slope_cm-1_per_GPa": 5.2, "kinetic_energy_and_motion": "O 59%, P 41%; stretches P–O antisymmetrically"}, {"frequency_cm-1": 999, "symmetry": "Ag", "allowed_in": "Raman", "gruneisen_parameter": 0.26, "slope_cm-1_per_GPa": 3.3, "kinetic_energy_and_motion": "O 58%, P 42%; stretches P–O antisymmetrically"}, {"frequency_cm-1": 1009, "symmetry": "Bu", "allowed_in": "infrared", "gruneisen_parameter": 0.56, "slope_cm-1_per_GPa": 7.2, "kinetic_energy_and_motion": "O 59%, P 41%; stretches P–O antisymmetrically"}, {"frequency_cm-1": 1010, "symmetry": "Bg", "allowed_in": "Raman", "gruneisen_parameter": 0.23, "slope_cm-1_per_GPa": 3.0, "kinetic_energy_and_motion": "O 59%, P 41%; stretches P–O antisymmetrically"}, {"frequency_cm-1": 1018, "symmetry": "Au", "allowed_in": "infrared", "gruneisen_parameter": 0.51, "slope_cm-1_per_GPa": 6.6, "kinetic_energy_and_motion": "O 60%, P 40%; stretches P–O antisymmetrically"}, {"frequency_cm-1": 1020, "symmetry": "Ag", "allowed_in": "Raman", "gruneisen_parameter": 0.62, "slope_cm-1_per_GPa": 8.1, "kinetic_energy_and_motion": "O 57%, P 43%; stretches P–O antisymmetrically"}, {"frequency_cm-1": 1039, "symmetry": "Bu", "allowed_in": "infrared", "gruneisen_parameter": 0.52, "slope_cm-1_per_GPa": 6.9, "kinetic_energy_and_motion": "O 58%, P 42%; stretches P–O antisymmetrically"}, {"frequency_cm-1": 1048, "symmetry": "Au", "allowed_in": "infrared", "gruneisen_parameter": 0.54, "slope_cm-1_per_GPa": 7.2, "kinetic_energy_and_motion": "O 58%, P 42%; stretches P–O antisymmetrically"}, {"frequency_cm-1": 1100, "symmetry": "Bg", "allowed_in": "Raman", "gruneisen_parameter": 0.52, "slope_cm-1_per_GPa": 7.3, "kinetic_energy_and_motion": "O 57%, P 43%; stretches P–O antisymmetrically"}], "bulk_modulus_GPa": 78, "percent_change_of_axes_for_1_percent_of_volume": {"a": 0.47, "b": 0.26, "c": 0.27}}, "ground_state": {"method": "r²SCAN+U", "program": "dft", "energy_above_hull_meV_per_atom": 0, "magnetic_order": "antiferromagnetic"}, "notes_on_the_results": {"notes": ["A separate calculation of its harmonic spectrum, by frozen waves, found no imaginary mode at its own wavevectors.", "The remaining notes are on the crystal's structure and ground state.", "The ground state's band edges weren't searched for again with spin–orbit coupling, so its gap with that may be too wide."]}, "run_times": {"this_property": ["r²SCAN+U relaxation in a fixed cell, 7 runs (64 atoms, 48 k-points, spin-polarised): from 1.7 min (4 steps) to 3.2 min (6 steps) on 16 vCPUs (AMD EPYC), summing to 17 min.", "r²SCAN+U finite-difference Γ-point phonons with their ground state, 3 runs (64 atoms, 12 k-points, spin-polarised): 16 to 18 min each on 16 vCPUs (AMD EPYC), summing to 50 min.", "Together these used 18 vCPU-hours."]}}